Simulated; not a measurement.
{"formula": "GeSi", "space_group": "C2/m", "property": "lattice thermal conductivity", "of": {"temperature_K": 300}, "method": {"name": "the phonons' Boltzmann equation with three-phonon, four-phonon and isotope scattering, and wave-like tunnelling between branches, on forces from r²SCAN", "program": "The DFT code, phono3py 4.13 and FourPhonon 1.3, with our own scripts for the force constants", "known_error": "In our test of r²SCAN near 300 K on 44 crystals that are bonded in three dimensions, it lay typically 13% above single crystals' measured values and 50% above polycrystals', and one in ten was off by a factor of 2."}, "notes": ["Ge and Si are ordered here on sites with like surroundings, over which a real sample may mix them at random. The conductivity is the ordered model's. Scattering by disorder is left out, so the disordered alloy's may be several times lower, above all where it mixes unlike masses.", "The conductivity is a mean over directions, for the perfect lattice as it is at 0 K, whether or not that survives to this temperature.", "The force constants were fitted to the forces in 118 randomly displaced supercells, with Born charges found by perturbation theory with r²SCAN.", "The strongest bonds set the cubic forces' share, which says little of a loosely held atom.", "The carriers' medians are weighted by the heat that each mode carries, and that of the free path needn't be the product of the other two. These medians follow whichever modes still carry the heat, so more scattering can raise them.", "Branches are counted from the lowest at each wavevector.", "The phonons' mesh has 810 wavevectors, and a listed mode's share of the heat is that of all its equivalent wavevectors together. The modes nearest Γ also stand for the longer waves that the mesh misses, so their shares, and those of the lowest frequencies, depend on the mesh.", "The grains' walls are taken to scatter every phonon. The values by axis within one grain include tunnelling.", "An element's sites are numbered in the order in which the structure lists them.", "Wavevectors q are in the reciprocal axes of the conventional cell.", "The remaining notes are on the crystal's structure and ground state.", "The gap in r²SCAN is typically 20 to 30% too narrow, by our tests."], "caution": "The crystal's structure or ground state is in some doubt; see the notes after the results.", "values": {"conductivity_W_per_m_K": 45, "conductivity_by_axis_W_per_m_K": {"a": 36, "b": 58, "c": 42}, "isotopically_pure_conductivity_W_per_m_K": 50, "conductivity_in_100_nm_grains_W_per_m_K": 11, "conductivity_by_axis_within_one_100_nm_grain_W_per_m_K": {"a": 7.1, "b": 17, "c": 8.7}, "frequency_below_which_heat_is_carried_in_100_nm_grains_cm-1": {"50%": 94, "90%": 166}, "percent_of_heat_by_the_lowest_three_branches_in_100_nm_grains": 46, "lattice_thermal_diffusivity_mm2_per_s": 28, "isochoric_heat_capacity_MJ_per_m3_K": 1.63, "heat_carriers": {"median_free_path_nm": 630, "median_speed_km_per_s": 3.3, "median_lifetime_ps": 150, "percent_of_heat_capacity_that_carries_half_the_heat": 0.53}, "frequency_below_which_heat_is_carried_cm-1": {"50%": 53, "90%": 113}, "percent_of_heat_by_frequency_cm-1": {"0 to 20": 8, "20 to 40": 28, "40 to 60": 22, "60 to 80": 19, "80 to 100": 8, "100 to 120": 6, "120 to 140": 3, "140 to 160": 2, "over 160": 3}, "percent_of_heat_by_branch": {"1": 35, "2": 25, "3": 21, "4": 2, "5": 2, "6": 2, "7 to 36": 12}, "modes_that_carry_the_most_heat": [{"branch": 1, "at": "q = (0, 0, 1/9)", "equivalent_wavevectors": 2, "frequency_cm-1": 16, "speed_km_per_s": 3.3, "lifetime_ps": 2600, "percent_of_heat": 3.5}, {"branch": 1, "at": "q = (0, 1/15, 0)", "equivalent_wavevectors": 2, "frequency_cm-1": 18, "speed_km_per_s": 3.2, "lifetime_ps": 1700, "percent_of_heat": 2.9}, {"branch": 3, "at": "q = (0, 1/15, 1/9)", "equivalent_wavevectors": 4, "frequency_cm-1": 45, "speed_km_per_s": 5.9, "lifetime_ps": 280, "percent_of_heat": 2.5}, {"branch": 1, "at": "q = (1/3, 1/15, 0)", "equivalent_wavevectors": 4, "frequency_cm-1": 29, "speed_km_per_s": 3.4, "lifetime_ps": 620, "percent_of_heat": 2.0}, {"branch": 2, "at": "q = (0, 1/15, 0)", "equivalent_wavevectors": 2, "frequency_cm-1": 22, "speed_km_per_s": 4.0, "lifetime_ps": 790, "percent_of_heat": 2.0}, {"branch": 3, "at": "q = (0, 1/15, 0)", "equivalent_wavevectors": 2, "frequency_cm-1": 37, "speed_km_per_s": 6.3, "lifetime_ps": 310, "percent_of_heat": 2.0}, {"branch": 3, "at": "q = (0, 0, 1/9)", "equivalent_wavevectors": 2, "frequency_cm-1": 32, "speed_km_per_s": 6.3, "lifetime_ps": 380, "percent_of_heat": 2.0}, {"branch": 1, "at": "q = (1/3, 0, 0)", "equivalent_wavevectors": 2, "frequency_cm-1": 23, "speed_km_per_s": 3.6, "lifetime_ps": 780, "percent_of_heat": 1.9}], "heat_capacity_weighted_anharmonic_linewidth_percent_of_frequency": 0.38, "cubic_forces_at_classical_thermal_displacements_percent_of_harmonic": 15, "four_phonon_percent_of_heat_carrying_phonons_scattering": 5, "tunnelling_percent_of_conductivity": 0}, "structure": {"cell": {"a": 17.683, "b": 3.921, "c": 7.574, "beta": 90.63}, "sites": [["Ge", "4i", 0.0582, 0, 0.4116], ["Ge", "4i", 0.2753, 0, 0.7477], ["Ge", "4i", 0.3703, 0, 0.9853], ["Si", "4i", 0.0568, 0, 0.0824], ["Si", "4i", 0.3022, 0, 0.2536], ["Si", "4i", 0.368, 0, 0.521]], "relaxed_in": "r²SCAN", "starting_structure": "a calculated one from the Open Quantum Materials Database"}, "ground_state": {"method": "r²SCAN", "program": "dft", "energy_above_hull_meV_per_atom": 54, "magnetic_order": "none"}, "notes_on_the_results": {"notes": ["The conductivity would be 6% higher without four-phonon scattering, and 1% lower in the relaxation-time approximation.", "Our own correction for the longest sound waves, which phono3py's mesh samples poorly, gives 15% of the conductivity.", "By the fitted force constants, the lowest optical mode at Γ is 86 cm⁻¹, moving the atoms mostly along b, with 73% of its kinetic energy on Ge (30% on Ge1 and 22% on Ge2) and 27% on Si (10% on Si2); and the lowest mode of the waves that double the cell, at the zone-boundary point q = (1, 0, 0), is 57 cm⁻¹, moving the atoms mostly along b, with 73% of its kinetic energy on Ge (32% on Ge2 and 21% on Ge3) and 27% on Si (13% on Si2). A mode can be low because its atoms are heavy, so these shares needn't show which atom is held most loosely.", "A separate calculation of its harmonic spectrum, by frozen waves, found no imaginary mode at its own wavevectors.", "The remaining notes are on the crystal's structure and ground state.", "Another structure of this formula, one from the Materials Project in space group P2_1, lies 46 meV per atom below the crystal."]}, "run_times": {"this_property": ["Drawing of randomly displaced supercells: 2 s on 4 vCPUs (AMD EPYC).", "r²SCAN single point, 98 runs: from 4 s (36 atoms, 10 k-points) to 56 s (60 atoms, 18 k-points) on 16 vCPUs, summing to 22 min.", "r²SCAN single point, 24 runs: from 20 s (48 atoms, 5 k-points) to 49 s (36 atoms, 2×2×2 k-mesh) on 4 vCPUs (Intel Xeon), summing to 11 min.", "r²SCAN DFPT permittivity and Born charges with their ground state (12 atoms, 80 k-points, 560-point k-mesh for the density and further k-points of its own for the field's response): 5.9 min on 16 vCPUs (Intel Xeon).", "phono3py and FourPhonon, phonon Boltzmann transport with three-phonon scattering and randomly sampled four-phonon processes, after a fit of force constants to given forces (12 atoms, 810 three-phonon q-points): 5.4 min on 16 vCPUs (AMD EPYC).", "Together these used 9.7 vCPU-hours."]}}